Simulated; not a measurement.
{"step": "CH3CH2OH* → CH2CH2OH* + H*", "covered_by": "PhEt*, 3 in the cell, or 1.7 a nm²", "abbreviations": {"PhEt": "ethylbenzene, C8H10"}, "face": "Mo(110)", "about": "Part of a network of reactions for the thermal atomic layer deposition of Mo on itself. The slab was cut from the crystal at rev-vdW-DF2's lattice (a = 3.149 Å), and is 6.7 Å thick, with its lowest 50% of atoms held. In rev-vdW-DF2's tests of this slab with Cl, CO and an adatom, a finer k-mesh than the energies' moved an energy of adsorption by up to 0.03 eV (1.5%), a wider cell (where the site was the same) by 0.02 eV (0.8%), and more held layers by 0.02 eV (0.9%), where the percentages are of those energies' mean size. ", "method": "Plane-wave PAW DFT in our DFT code. rev-vdW-DF2 made the structures and vibrations, from starts that learned potentials proposed, and r²SCAN+rVV10, optB88-vdW and RPBE are single points on those structures. optB88-vdW is close kin to rev-vdW-DF2, so their agreement shows little. RPBE has no dispersion, so it binds large fragments too weakly, to the slab and to each other. A star marks what is adsorbed. Energies are electronic, with no zero-point energy unless they say so. PET-MAD ran with D3 dispersion. The slab is Mo100, with its lowest 50 atoms held, in a cell of 1.75 nm² by 25 Å, with a dipole correction. Its k-mesh is 2×2 shifted for structures and 3×3 for energies, which are extrapolated from a Gaussian smearing of 0.2 eV. Each energy had a search for lower electronic states. rev-vdW-DF2's also tested for a magnet, and the other methods have spin only where it found one. In a bond or a structure the slab's atoms are marked (s) and the layer's (l), and z is from the slab's highest atom under the layer alone. Atoms count as bonded within 1.22 times the sum of their covalent radii plus 0.1 Å, and hollows of different stacking aren't told apart. Wavenumbers are with the slab held still, so by the reduced mass the stretch of a bond to one of its atoms is too low, by up to about half where that atom is much the lighter. The layer is held still too, so the stretch of a heavy atom's bond to one of its light atoms can be several times too low. The layer's copies are spectators, and whatever the equation names is added to them. Every structure has that same count, which stay whole on the slab but are arranged anew, and its energy is taken against the layer alone, as its own search arranged it, which needn't be the lowest way. What is added can squeeze the spectators into the rest of a small cell, which can cost more than on a wide face at this coverage. Only a metal atom that is added, bare or in a complex, may bond to spectators, and not if one of its ligands is their like. Any other bond to one counts as another species, and so as another step. Whether such a layer would form, or last at a process's temperature, isn't tested here. Each reactant and product is at its lowest found, in a cell of its own with the whole layer.", "the_layer_alone_in_rev-vdW-DF2": {"copies_by_their_bonds": {"C to 1 Mo (×3); C to 2 Mo (×2); C to 3 Mo": 3}}, "search": "The learned potential PET-MAD began 18 scans and 40 guesses with the bonds half made, tried tops in 64 further arrangements of the spectators, and refined the lowest. DFT tried 3 of its lowest paths, and a lower one may exist. Moves between sites, of the spectators too, are taken to be faster than the step.", "known_errors": ["Against 15 barriers of small molecules on Ru, Rh, Ir and NiAl, derived from measurements (three are those of functionals that match molecular beams, one of them RPBE), the mean absolute error was 0.41 eV (46% of the mean size) in rev-vdW-DF2, 0.50 (55%) in r²SCAN+rVV10, 0.35 (39%) in optB88-vdW and 0.16 (18%) in RPBE. On average rev-vdW-DF2 put the 7 from the gas 0.56 eV (77%) too low, the 5 splittings on the surface 0.29 eV (31%) too low and the 3 recombinations 0.28 eV (22%) too high. In rev-vdW-DF2, 29 differences between them of over 0.2 eV (0.87 on average) were 58% off, and 86% had the right sign. So rev-vdW-DF2 missed our pass mark (0.2 eV and 25%, with differences under 50% off and 85% right in sign). RPBE met it. Trends between faces are barely tested. No measured case had a halogen, a precursor or a large ligand, or was on Mo or a silicide.", "That check is of clean faces. Among spectators only two values were checked, water's binding among O on Ru and CO's barrier to burning among O on Rh (with 0.44 of a layer, against the measured 0.5), and the mean absolute error was 0.18 eV (20% of the mean size) in rev-vdW-DF2, 0.33 (37%) in r²SCAN+rVV10, 0.18 (21%) in optB88-vdW and 0.27 (30%) in RPBE. These are too few for a pass.", "A lower arrangement may exist. A fragment that is no step's reactant has seldom had such a start.", "Of 161 random states and tops on covered faces, a search twice as long from another seed found one lower by over 0.1 eV for 29 (18%), by 1.12 eV at most, and only a higher one for 25. It found one for 1 of the 2 that had none.", "In 14 random cases with no spin in the narrower cells, VASP's r²SCAN+rVV10 gave the saddles' heights over their two ends within 0.008 eV of this program's on average (1.0% of their mean size), and 0.04 eV at worst."], "outcome": "The top is a saddle that was converged on DFT's forces, with a negative curvature along its mode. DFT relaxations from its two sides gave the structures before and after it. Those could stop at 0.05 eV/Å, so either may be a shelf and no true minimum.", "top_above_the_reactants_eV": {"covered": {"rev-vdW-DF2": 0.7, "r²SCAN+rVV10": 0.69, "optB88-vdW": 0.78, "RPBE": 1.02, "range": "0.33 eV, 41% of their mean size (0.09 eV without RPBE)"}, "clean": {"rev-vdW-DF2": 0.63, "r²SCAN+rVV10": 0.64, "optB88-vdW": 0.71, "RPBE": 0.92}}, "top_above_the_free_molecule_eV": {"covered": {"rev-vdW-DF2": -0.03, "r²SCAN+rVV10": -0.12, "optB88-vdW": -0.03, "RPBE": 1.18, "range": "1.30 eV, 382% of their mean size (0.09 eV without RPBE)", "signs": "differ, but only by RPBE's"}, "clean": {"rev-vdW-DF2": -0.29, "r²SCAN+rVV10": -0.44, "optB88-vdW": -0.25, "RPBE": 0.78}}, "top_above_the_products_eV": {"covered": {"rev-vdW-DF2": 1.18, "r²SCAN+rVV10": 1.29, "optB88-vdW": 1.17, "RPBE": 1.08, "range": "0.21 eV, 18% of their mean size (0.12 eV without RPBE)"}, "clean": {"rev-vdW-DF2": 1.19, "r²SCAN+rVV10": 1.3, "optB88-vdW": 1.19, "RPBE": 1.1}}, "reaction_energy_eV": {"covered": {"rev-vdW-DF2": -0.48, "r²SCAN+rVV10": -0.6, "optB88-vdW": -0.39, "RPBE": -0.06, "range": "0.54 eV, 141% of their mean size (0.21 eV without RPBE)", "signs": "agree"}, "clean": {"rev-vdW-DF2": -0.55, "r²SCAN+rVV10": -0.67, "optB88-vdW": -0.47, "RPBE": -0.18}}, "rise_of_the_top_from_the_clean_face_eV": {"rev-vdW-DF2": 0.26, "r²SCAN+rVV10": 0.32, "optB88-vdW": 0.22, "RPBE": 0.4, "range": "0.18 eV, 60% of their mean size (0.10 eV without RPBE)", "signs": "agree"}, "rates": {"about": "By transition-state theory, at kT/h over the highest in free energy of the top and the two sides, with no tunnelling, diffusion or count of equivalent paths. Where two fragments meet, a constant is per site, and is to be multiplied by both coverages. The adsorbate's atoms vibrate harmonically on a rigid slab, with imaginary modes and those under 50 cm⁻¹ raised to that, which understates the entropy of what is loosely bound. They leave out the layer's own vibrations and the entropy of its arrangements.", "°C": [200, 300, 400], "forward": {"rev-vdW-DF2_zero_point_change_to_the_top_eV": -0.17, "rev-vdW-DF2_prefactor_over_the_top_at_300_°C_per_s": "3.2e+11", "log10_rate_constant_per_s": {"rev-vdW-DF2": [5.8, 6.9, 7.6], "r²SCAN+rVV10": [5.9, 6.9, 7.6], "optB88-vdW": [4.9, 6.1, 6.9], "RPBE": [2.4, 4.0, 5.1], "range": [3.5, 2.9, 2.5], "range_without_RPBE": [1.0, 0.8, 0.7]}}, "backward": {"rev-vdW-DF2_zero_point_change_to_the_top_eV": 0.0, "rev-vdW-DF2_prefactor_over_the_top_at_300_°C_per_s": "7.3e+12", "log10_rate_constant_per_s": {"rev-vdW-DF2": [0.3, 2.5, 4.1], "r²SCAN+rVV10": [-1.0, 1.5, 3.2], "optB88-vdW": [0.3, 2.5, 4.1], "RPBE": [1.3, 3.3, 4.8], "range": [2.3, 1.8, 1.6], "range_without_RPBE": [1.3, 1.0, 0.9]}}, "from_the_gas": {"about": "Of an ideal gas that is trapped at every collision, and then either leaves or takes this step, on 15 sites a nm². It assumes a free way to where the path begins, which may be a ready hole in the layer, so the real chance may be orders of magnitude lower.", "collisions_per_site_and_s_at_10_Pa": [12000.0, 11000.0, 10000.0], "log10_chance_per_collision_if_the_way_in_is_free": {"rev-vdW-DF2": [-3.1, -3.3, -3.4], "r²SCAN+rVV10": [-2.2, -2.5, -2.8], "optB88-vdW": [-3.2, -3.4, -3.5], "RPBE": [-16.0, -14.0, -12.5], "range": [13.8, 11.5, 9.7], "range_without_RPBE": [1.0, 0.9, 0.7]}}}, "in_rev-vdW-DF2": {"apart": {"CH3CH2OH*": "O to 1 Mo", "CH2CH2OH*": "C to 2 Mo; H to 1 Mo; O to 1 Mo", "H*": "H to 3 Mo"}, "along_the_path": {"before": {"eV_against_the_top_on_the_structures_mesh": -0.69, "parting_C1–H4_Å": 1.1, "bonded": "O to 1 Mo"}, "top": {"eV_against_the_top_on_the_structures_mesh": 0.0, "parting_C1–H4_Å": 1.49, "bonded": "C to 1 Mo; H to 1 Mo; O to 1 Mo"}, "after": {"eV_against_the_top_on_the_structures_mesh": -1.0, "parting_C1–H4_Å": 2.91, "bonded": "C to 2 Mo; H to 3 Mo; O to 1 Mo"}}, "at_the_top": {"bonds_to_the_slab_Å": {"C1–Mo(s)": [2.43], "H4–Mo(s)": [1.85], "O8–Mo(s)": [2.31]}, "own_bonds_Å": {"C1–H2": 1.1, "C1–H3": 1.1, "C1–C5": 1.51, "C5–H6": 1.1, "C5–H7": 1.1, "C5–O8": 1.46, "O8–H9": 0.98}, "bader_charge_e": -0.45, "bader_charges_e": {"C1": -0.22, "H2": 0.01, "H3": 0.01, "H4": -0.16, "C5": 0.45, "H6": 0.01, "H7": 0.01, "O8": -1.09, "H9": 0.53}, "work_function_eV": {"the_layer_alone": 3.58, "with_it": 3.44}, "wavenumbers_cm-1": "1088i 98 125 140 222 247 291 405 457 504 733 843 899 1011 1018 1102 1194 1280 1339 1368 1426 1589 2897 2903 2946 2955 3407", "to_the_nearest_spectators_Å": ["O8–H(l) 2.26", "H6–H(l) 2.33", "H9–H(l) 2.54"], "structure_Å": "C1 0.00 0.00 2.38; H2 -0.31 -0.89 2.96; H3 1.10 0.06 2.47; H4 -0.86 -0.52 1.27; C5 -0.68 1.23 2.93; H6 -1.78 1.17 2.81; H7 -0.45 1.40 4.00; O8 -0.32 2.44 2.21; H9 0.66 2.52 2.21; Mo(s) 0.36 -0.03 -0.03; Mo(s) -0.59 2.60 -0.08; H(l) -1.22 4.48 2.59; H(l) -3.34 -0.52 2.41; H(l) 3.10 3.19 2.48"}}, "notes": ["Some of the clean face's values are from a cell of another width.", "In RPBE the reactant lies above the free molecule at this structure, so barriers and rates from that state mean little there."], "doubts": ["The barrier to getting through the layer from the gas has no estimate here, and may be what limits this step."], "run_times": ["a search for a fragment's layers with the learned potential PET-MAD (226 atoms): 3,383 s on 16 vCPUs (AMD EPYC).", "anneals by molecular dynamics, and relaxations with a learned potential, and not DFT (154 atoms): 136 s on one shared H100.", "relaxations with a learned potential, and not DFT (154 atoms): 2 s on one shared H100.", "rev-vdW-DF2 relaxation of a slab in our DFT code, 5 runs (154 atoms): 256 to 664 s each on 16 vCPUs (AMD EPYC, Intel Xeon).", "a run of our DFT code that needed more memory, 2 runs (154 to 163 atoms): 186 to 367 s each on 16 vCPUs (AMD EPYC, Intel Xeon).", "rev-vdW-DF2 single point on a slab in our DFT code, with a search for lower electronic states, 2 runs (154 to 163 atoms): 259 to 291 s each on 32 vCPUs (AMD EPYC).", "a search for a fragment's poses with the learned potential PET-MAD (109 atoms): 485 s on 16 vCPUs (AMD EPYC).", "a search for a step's saddles with the learned potential PET-MAD, 2 runs (109 to 163 atoms): 1,226 to 3,533 s each on 16 vCPUs (AMD EPYC).", "a search for a fragment's poses among spectators with the learned potential PET-MAD (163 atoms): 795 s on 16 vCPUs (AMD EPYC).", "rev-vdW-DF2 search for a saddle and its ends in our DFT code, with the learned potential PET-MAD choosing the steps (163 atoms): 2,472 s on 16 vCPUs (AMD EPYC).", "rev-vdW-DF2 single point on a slab in our DFT code, with a search for lower electronic states, 2 runs (154 atoms): 61 to 548 s each on 16 vCPUs (AMD EPYC).", "r²SCAN+rVV10 single point on a slab in our DFT code, with a search for lower electronic states, 2 runs (154 to 163 atoms): 302 to 332 s each on 16 vCPUs (AMD EPYC).", "optB88-vdW single point on a slab in our DFT code, with a search for lower electronic states, 2 runs (154 to 163 atoms): 117 to 131 s each on 16 vCPUs (AMD EPYC).", "RPBE single point on a slab in our DFT code, with a search for lower electronic states, 2 runs (154 to 163 atoms): 88 to 111 s each on 16 vCPUs (AMD EPYC).", "rev-vdW-DF2 force constants of an adsorbate by finite differences in our DFT code, 2 runs (163 atoms): 814 to 1,144 s each on 16 vCPUs (AMD EPYC)."]}